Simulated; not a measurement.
{"formula": "Yb2(C2O4)(HPO3)2·4H2O", "space_group": "P-1", "property": "surface energy and band edges", "of": {"face": "(1 0 0)", "termination": "OH (out of OH2), with H (out of OH2) at 0.53 Å and O at 0.74 Å beneath it as cut"}, "method": {"name": "r²SCAN on a slab, with HSE06 for the band edges that are marked so", "program": "dft", "known_error": "Magnets with a gap are untested, and on ten faces of other crystals ionisation energies were on average 0.8 eV too low in r²SCAN and 0.4 eV off in HSE06, and up to 1.7 and 1.1 too low."}, "notes": ["The slab was started in the crystal's magnetic order, and no other was tried at the face.", "Its f electrons can settle in other orbitals than the crystal's, which isn't checked directly. In our tests that moved a metal's surface energy by about 0.1 J/m², and made an oxide's far too high.", "The band edges are the crystal's own, and leave out the face's states in the gap.", "The moments are sizes, for each element's outermost atoms, however deep those lie. Each is within a sphere whose radius is about 0.4 of its atom's shortest bond, so a change in that bond at the face changes the value by that alone.", "The cut isn't flat, but goes round some atoms.", "The cut breaks 4.2 Yb–O (2.25 Å) bonds per nm², besides 8.4 H···O (1.98 to 1.99 Å) hydrogen bonds, for the two new faces together.", "The slab's atoms weren't shaken in DFT, so any distortion that orders the orbitals at the face may have been missed. In our tests with a U on six faces whose ions have a choice of orbitals, shaking lowered two surface energies, by 12 and 23%.", "The slab is bare and stoichiometric. A learned potential (PET-OMat) chose its cut and starting positions, from which r²SCAN relaxed it, with its middle held. A reconstruction may have been missed.", "The remaining notes are on the crystal's structure and ground state.", "r²SCAN binds trivalent Yb too weakly, by about 0.6 eV for each Yb atom beyond its usual error, and divalent YbCl₂ by 0.4, in our tests against measurement. It also puts Yb's filled 4f levels too high, which narrows the gap of a compound of divalent Yb or closes it.", "Beside the open 4f shell of trivalent Ce, Eu or Yb, the gap in r²SCAN usually opens at the 4f levels, and was 4 to 8 times too narrow in our tests on five oxides.", "With spin–orbit coupling a gap in r²SCAN is usually too narrow, so it needn't be nearer the real one than the gap without.", "r²SCAN can choose the wrong magnetic order, or give one to a crystal that really has none."], "caution": "Some of these results are doubtful; see the notes after them.", "structure": {"cell": {"a": 6.391, "b": 6.794, "c": 7.49, "alpha": 110.76, "beta": 94.76, "gamma": 91}, "sites": [["Yb", "2i", 0.1239, 0.2199, 0.4338], ["H", "2i", 0.1695, 0.5164, 0.8153], ["H", "2i", 0.2766, 0.3208, 0.8532], ["H", "2i", 0.3903, 0.7082, 0.2922], ["H", "2i", 0.5481, 0.1549, 0.9346], ["H", "2i", 0.5436, 0.7612, 0.8694], ["C", "2i", 0.0681, 0.9092, -0.0002], ["P", "2i", 0.3317, 0.7438, 0.4757], ["O", "2i", 0.0662, 0.7591, 0.8421], ["O", "2i", 0.1699, 0.9247, 0.1541], ["O", "2i", 0.1788, 0.5634, 0.4651], ["O", "2i", 0.1975, 0.9399, 0.5349], ["O", "2i", 0.2003, 0.3677, 0.7572], ["O", "2i", 0.4242, 0.2152, 0.9952], ["O", "2i", 0.468, 0.2315, 0.3927]], "relaxed_in": "r²SCAN", "starting_structure": "a measured one from the Crystallography Open Database", "slab": {"atoms": 90, "thickness_A": 19.1, "surface_cell": {"a": 6.79, "b": 7.49, "gamma": 110.8}}}, "values": {"surface_energy_J_per_m2": 0.44, "ionisation_energy_eV": 7.43, "electron_affinity_eV": 6.54, "ionisation_energy_hse06_eV": 8.55, "electron_affinity_hse06_eV": 3.88, "gap_at_face_eV": 0.62, "filled_surface_states_above_valence_top_eV": 0.27, "tensile_surface_stress_averaged_over_directions_N_per_m": 0.6, "outer_atoms_move_out_from_slab_middle_A": {"O": -0.07, "H": -0.25}, "moment_within_spheres_of_topmost_atoms_μB": {"Yb": 0.93}, "their_moment_within_spheres_in_the_crystal_μB": {"Yb": 0.95}}, "ground_state": {"method": "r²SCAN", "program": "dft", "energy_above_hull_meV_per_atom": 109, "magnetic_order": "ferromagnetic", "kind_of_order_is_decided_in_this_method": false}, "notes_on_the_results": {"notes": ["Relaxing moves H atoms by up to 1.8 Å, so the values are of a face that has rearranged, and may no longer end as it was cut.", "The values leave out spin–orbit coupling, which takes the crystal's gap from 0.89 to 0.75 eV, and can move both band edges.", "The remaining notes are on the crystal's structure and ground state.", "The magnetic order is undecided, since the lowest states are too close to rank with confidence.", "The gap depends on the order: in r²SCAN and on the same k-points, another state, with opposed spins and no net moment, has a gap that is 0.10 eV wider."]}, "run_times": {"this_property": ["The learned potential PET-OMat, first guess at the structure, which DFT may not use (30 atoms): 13 s on 4 vCPUs (Intel Xeon).", "The learned potential PET-OMat, screening and relaxations of candidate slabs, 4 runs: from 3.1 min (at most 96 atoms, 1 face) to 25 min (at most 96 atoms, 12 faces) on 16 vCPUs, summing to 40 min.", "r²SCAN relaxation in a fixed cell, 6 runs (12 k-points, spin-polarised, cell with vacuum): from 87 s (60 atoms, 11 steps) to 3.0 min (60 atoms, 10 steps) on 16 vCPUs, summing to 13 min.", "r²SCAN single point, 12 runs (spin-polarised): from 17 s (30 atoms, 120 k-points) to 2.2 min (60 atoms, 20 k-points, cell with vacuum) on 16 vCPUs, summing to 14 min.", "r²SCAN single point with band energies, 5 runs (spin-polarised): from 21 s (30 atoms, 30 k-points, bands at 1 k-point) to 5.0 min (90 atoms, 20 k-points, bands at 20 k-points, cell with vacuum) on 16 vCPUs, summing to 12 min.", "HSE06 single point with band energies (30 atoms, 30 k-points, bands at 4 k-points, spin-polarised): 7.6 min on 16 vCPUs (AMD EPYC).", "HSE06 single point, 3 runs (60 atoms, spin-polarised, cell with vacuum): from 86 min to 2.6 h (both of those: 9 k-points) on 16 vCPUs, summing to 6.3 h.", "HSE06 single point, with its SCF unconverged, 2 runs (60 atoms, 9 k-points, spin-polarised, cell with vacuum): 5.6 to 13 min each on 16 vCPUs.", "Together these used 129 vCPU-hours.", "These runs were for 3 cuts of its faces together."]}}